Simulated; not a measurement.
{"formula": "Mn(BF4)2", "space_group": "Pnma", "property": "phonon spectrum", "method": {"name": "harmonic phonons by finite displacements in r²SCAN+U", "program": "Our DFT code for the forces and phonopy 4.13 for the interpolation, with our own scripts for the force constants and sums", "known_error": "In our tests of r²SCAN, 11 of 136 crystals with a measured structure had an imaginary mode, and in 7 crystals whose lowest mode was at 20i to 73i cm⁻¹, VASP's lay within 9 cm⁻¹ of it."}, "notes": ["The LO–TO splitting is from Born charges and ε∞ found by perturbation theory in our DFT code with PBEsol+U, on the crystal as relaxed in PBEsol+U, with a U of 3.9 eV on Mn, so the longitudinal modes and the highest frequency are less sure than the rest.", "The optical frequencies at Γ are without the shift of the longitudinal modes.", "The zone's boundary is listed only where a wave doubles the cell.", "A negative frequency is an imaginary one.", "Wavevectors q are in the reciprocal axes of the conventional cell.", "The remaining notes are on the crystal's structure and ground state.", "In our tests on five chlorides and bromides, the gap in r²SCAN with a U was up to 1.5 eV too narrow. We have tested no fluoride, whose gap may be several eV too narrow.", "r²SCAN+U can choose the wrong magnetic order, or give one to a crystal that really has none."], "caution": "Some of these results are doubtful; see the notes after them.", "structure": {"cell": {"a": 8.531, "b": 5.458, "c": 10.835}, "sites": [["Mn", "4c", 0.2464, 0.25, 0.1078], ["B", "4c", 0.1495, 0.25, 0.4097], ["B", "4c", 0.5002, 0.25, 0.6563], ["F", "4c", 0.0648, 0.25, 0.9634], ["F", "4c", 0.1118, 0.25, 0.7542], ["F", "4c", 0.2616, 0.25, 0.3154], ["F", "4c", 0.4977, 0.25, 0.1407], ["F", "8d", 0.0971, 0.5409, 0.1672], ["F", "8d", 0.1682, 0.0398, 0.4824]], "relaxed_in": "r²SCAN+U (U = 1.7 eV on Mn)", "starting_structure": "a measured one from the Crystallography Open Database"}, "values": {"has_imaginary_modes": null, "highest_frequency_cm-1": 1242, "optical_frequencies_at_gamma_cm-1": [-9, 11, 28, 40, 50, 54, 55, 56, 62, 70, 77, 84, 84, 84, 85, 101, 103, 105, 105, 109, 114, 118, 119, 120, 123, 125, 127, 130, 130, 131, 135, 143, 148, 149, 149, 152, 160, 161, 161, 164, 168, 179, 187, 189, 190, 192, 194, 196, 202, 205, 205, 208, 219, 226, 236, 237, 249, 337, 339, 343, 344, 345, 348, 348, 350, 355, 356, 357, 357, 358, 362, 369, 370, 503, 505, 506, 508, 513, 514, 514, 516, 521, 523, 524, 527, 527, 529, 529, 534, 535, 537, 539, 539, 540, 542, 548, 548, 784, 787, 789, 790, 791, 793, 798, 803, 953, 953, 958, 959, 969, 984, 994, 1009, 1010, 1014, 1017, 1018, 1022, 1030, 1035, 1039, 1059, 1072, 1081, 1130, 1178, 1185, 1210, 1239], "highest_longitudinal_frequency_at_gamma_cm-1": 1242, "frequencies_at_zone_boundary_cm-1": {"q = (0, 0, 1/2)": [-7, -7, 23, 23, 41, 41, 52, 52, 54, 54, 60, 60, 65, 65, 80, 80, 87, 87, 94, 94, 105, 105, 110, 110, 119, 119, 121, 121, 126, 126, 128, 128, 143, 143, 144, 144, 145, 145, 155, 155, 162, 162, 169, 169, 175, 175, 193, 193, 196, 196, 203, 203, 209, 209, 222, 222, 236, 236, 254, 254, 338, 338, 344, 344, 346, 346, 349, 349, 356, 356, 358, 358, 359, 359, 369, 369, 504, 504, 507, 507, 514, 514, 515, 515, 522, 522, 525, 525, 528, 528, 532, 532, 537, 537, 539, 539, 541, 541, 549, 549, 786, 786, 789, 789, 792, 792, 801, 801, 955, 955, 956, 956, 974, 974, 1008, 1008, 1012, 1012, 1012, 1012, 1034, 1034, 1038, 1038, 1072, 1072, 1141, 1141, 1181, 1181, 1242, 1242], "q = (0, 1/2, 1/2)": [13, 13, 21, 21, 50, 50, 61, 61, 76, 76, 84, 84, 84, 84, 96, 96, 97, 97, 101, 101, 107, 107, 107, 107, 118, 118, 125, 125, 127, 127, 127, 127, 136, 136, 142, 142, 148, 148, 150, 150, 151, 151, 164, 164, 179, 179, 184, 184, 199, 199, 202, 202, 217, 217, 230, 230, 231, 231, 232, 232, 338, 338, 340, 340, 346, 346, 350, 350, 357, 357, 358, 358, 364, 364, 366, 366, 505, 505, 508, 508, 510, 510, 514, 514, 521, 521, 526, 526, 529, 529, 533, 533, 535, 535, 540, 540, 548, 548, 549, 549, 785, 785, 789, 789, 792, 792, 793, 793, 956, 956, 964, 964, 978, 978, 997, 997, 1007, 1007, 1027, 1027, 1042, 1042, 1059, 1059, 1111, 1111, 1137, 1137, 1169, 1169, 1192, 1192], "q = (1/2, 0, 1/2)": [16, 16, 28, 28, 37, 37, 52, 52, 60, 60, 61, 61, 77, 77, 79, 79, 85, 85, 95, 95, 103, 103, 104, 104, 107, 107, 111, 111, 134, 134, 136, 136, 139, 139, 143, 143, 144, 144, 158, 158, 164, 164, 166, 166, 179, 179, 188, 188, 200, 200, 203, 203, 204, 204, 204, 204, 253, 253, 259, 259, 339, 339, 344, 344, 346, 346, 348, 348, 355, 355, 360, 360, 360, 360, 368, 368, 507, 507, 508, 508, 512, 512, 513, 513, 523, 523, 526, 526, 527, 527, 529, 529, 537, 537, 538, 538, 542, 542, 548, 548, 786, 786, 790, 790, 795, 795, 799, 799, 955, 955, 956, 956, 984, 984, 996, 996, 1015, 1015, 1023, 1023, 1031, 1031, 1036, 1036, 1094, 1094, 1096, 1096, 1217, 1217, 1222, 1222], "q = (1/2, 0, 0)": [17, 17, 28, 28, 38, 38, 45, 45, 49, 49, 68, 68, 74, 74, 88, 88, 91, 91, 98, 98, 98, 98, 103, 103, 106, 106, 112, 112, 120, 120, 131, 131, 142, 142, 142, 142, 156, 156, 157, 157, 162, 162, 168, 168, 185, 185, 193, 193, 198, 198, 200, 200, 203, 203, 204, 204, 245, 245, 263, 263, 338, 338, 344, 344, 347, 347, 348, 348, 354, 354, 360, 360, 361, 361, 368, 368, 507, 507, 508, 508, 510, 510, 516, 516, 523, 523, 526, 526, 527, 527, 529, 529, 537, 537, 538, 538, 542, 542, 548, 548, 785, 785, 791, 791, 793, 793, 799, 799, 952, 952, 958, 958, 981, 981, 1000, 1000, 1014, 1014, 1019, 1019, 1032, 1032, 1045, 1045, 1082, 1082, 1108, 1108, 1210, 1210, 1225, 1225], "q = (0, 1/2, 0)": [19, 19, 24, 24, 57, 57, 58, 58, 71, 71, 81, 81, 85, 85, 94, 94, 99, 99, 106, 106, 109, 109, 110, 110, 118, 118, 120, 120, 123, 123, 128, 128, 133, 133, 141, 141, 146, 146, 149, 149, 161, 161, 165, 165, 181, 181, 184, 184, 194, 194, 203, 203, 216, 216, 229, 229, 232, 232, 232, 232, 337, 337, 338, 338, 348, 348, 351, 351, 354, 354, 359, 359, 364, 364, 365, 365, 505, 505, 508, 508, 510, 510, 514, 514, 522, 522, 522, 522, 532, 532, 533, 533, 537, 537, 537, 537, 548, 548, 550, 550, 786, 786, 789, 789, 791, 791, 794, 794, 958, 958, 963, 963, 985, 985, 986, 986, 1008, 1008, 1025, 1025, 1048, 1048, 1062, 1062, 1112, 1112, 1133, 1133, 1170, 1170, 1190, 1190], "q = (1/2, 1/2, 1/2)": [20, 20, 20, 20, 59, 59, 59, 59, 72, 72, 72, 72, 88, 88, 88, 88, 102, 102, 102, 102, 109, 109, 109, 109, 118, 118, 118, 118, 128, 128, 128, 128, 136, 136, 136, 136, 145, 145, 145, 145, 161, 161, 161, 161, 193, 193, 193, 193, 197, 197, 197, 197, 217, 217, 217, 217, 235, 235, 235, 235, 337, 337, 337, 337, 350, 350, 350, 350, 357, 357, 357, 357, 365, 365, 365, 365, 506, 506, 506, 506, 512, 512, 512, 512, 522, 522, 522, 522, 530, 530, 530, 530, 538, 538, 538, 538, 550, 550, 550, 550, 787, 787, 787, 787, 792, 792, 792, 792, 958, 958, 958, 958, 990, 990, 990, 990, 1014, 1014, 1014, 1014, 1042, 1042, 1042, 1042, 1131, 1131, 1131, 1131, 1181, 1181, 1181, 1181], "q = (1/2, 1/2, 0)": [22, 22, 22, 22, 58, 58, 58, 58, 72, 72, 72, 72, 90, 90, 90, 90, 101, 101, 101, 101, 105, 105, 105, 105, 116, 116, 116, 116, 127, 127, 127, 127, 143, 143, 143, 143, 150, 150, 150, 150, 159, 159, 159, 159, 189, 189, 189, 189, 196, 196, 196, 196, 216, 216, 216, 216, 237, 237, 237, 237, 337, 337, 337, 337, 351, 351, 351, 351, 357, 357, 357, 357, 364, 364, 364, 364, 506, 506, 506, 506, 512, 512, 512, 512, 522, 522, 522, 522, 532, 532, 532, 532, 536, 536, 536, 536, 551, 551, 551, 551, 787, 787, 787, 787, 792, 792, 792, 792, 958, 958, 958, 958, 989, 989, 989, 989, 1015, 1015, 1015, 1015, 1045, 1045, 1045, 1045, 1129, 1129, 1129, 1129, 1182, 1182, 1182, 1182]}, "dispersion_cm-1": {"(ζ, 0, 0)": {"ζ = 0": [-9, 0, 0, 0, 11, 28, 40, 51, 55, 55, 56, 62, 70, 77, 84, 84, 84, "…", 1155, 1178, 1210, 1212, 1239], "ζ = 1/6*": [-11, 11, 18, 19, 27, 30, 39, 49, 51, 55, 57, 66, 70, 74, 83, "…", 1142, 1189, 1211, 1213, 1237], "ζ = 1/4*": [-9, 15, 23, 26, 32, 35, 38, 47, 49, 55, 61, 68, 69, 72, 82, "…", 1132, 1197, 1211, 1215, 1235], "ζ = 1/2": [17, 17, 28, 28, 38, 38, 45, 45, 49, 49, 68, 68, 74, 74, 88, 88, 91, 91, 98, 98, 99, 99, 103, 103, 106, 106, 112, 112, 120, 120, "…", 1045, 1045, 1082, 1082, 1108, 1108, 1210, 1210, 1225, 1225]}, "(0, ζ, 0)": {"ζ = 0": [-9, 0, 0, 0, 11, 28, 40, 50, 55, 55, 56, 62, 70, 77, 84, 84, 84, "…", 1138, 1178, 1185, 1210, 1239], "ζ = 1/24*": [-10, 5, 9, 12, 13, 29, 40, 50, 55, 55, 56, 63, 70, 77, 83, "…", 1138, 1178, 1184, 1210, 1238], "ζ = 1/4*": [18, 22, 27, 32, 35, 44, 52, 54, 65, 65, 66, 76, 78, 84, 85, "…", 1139, 1174, 1176, 1197, 1219], "ζ = 1/2": [19, 19, 24, 24, 57, 57, 58, 58, 71, 71, 81, 81, 85, 85, 94, 94, 99, 99, 106, 106, 109, 109, 110, 110, 117, 117, 120, 120, 123, 123, "…", 1062, 1062, 1112, 1112, 1133, 1133, 1170, 1170, 1190, 1190]}, "(0, 0, ζ)": {"ζ = 0": [-9, 0, 0, 0, 11, 28, 40, 50, 55, 55, 56, 63, 70, 77, 84, 84, 84, "…", 1145, 1178, 1185, 1239, 1242], "ζ = 5/24*": [-14, 10, 18, 18, 26, 29, 41, 51, 54, 57, 57, 61, 68, 73, 78, "…", 1144, 1178, 1184, 1240, 1242], "ζ = 1/4*": [-14, 9, 20, 21, 26, 34, 42, 51, 54, 58, 58, 61, 67, 71, 76, "…", 1144, 1179, 1184, 1240, 1242], "ζ = 1/2": [-7, -7, 23, 23, 41, 41, 52, 52, 54, 54, 60, 60, 65, 65, 80, 80, 87, 87, 94, 94, 105, 105, 109, 109, 119, 119, 121, 121, 126, 126, "…", 1038, 1038, 1072, 1072, 1141, 1141, 1181, 1181, 1242, 1242]}}, "density_of_states": {"bin_width_cm-1": 100, "percent_of_modes": [14, 23, 8, 12, 0, 18, 0, 6, 0, 6, 7, 4, 1], "percent_imaginary": "<0.1"}, "mean_frequency_cm-1": null, "zero_point_energy_meV_per_atom": null, "vibrational_entropy_J_per_K_mol_atoms": null, "isochoric_heat_capacity_J_per_K_mol_atoms": null}, "ground_state": {"method": "r²SCAN+U", "program": "our DFT code", "energy_above_hull_meV_per_atom": 0, "magnetic_order": "antiferromagnetic", "kind_of_order_is_decided_in_this_method": false}, "notes_on_the_results": {"notes": ["The force constants are from frozen waves at 8 distinct wavevectors, on a superlattice that is at least 10 Å across. One more wave was calculated, where the interpolation was imaginary.", "It isn't settled whether any mode is imaginary. The lowest calculated mode is 13i cm⁻¹ at q = (0, 0, 1/3). That mode's stiffness is within the calculation's noise of zero. It has 84% of its kinetic energy on F and 11% on Mn. F moves furthest.", "The sums over the modes don't count as values, since they need every mode to be real, which is in doubt. With every imaginary mode taken as a real one of the same size, the sums over the zone give a mean frequency of 437 cm⁻¹, a zero-point energy of 81.3 meV per atom, and at 298 K an entropy of 22.0 and a heat capacity of 17.3 J/(K·mol of atoms). The lowest gap in the spectrum runs from 273 to 336 cm⁻¹.", "The forces are those of its calculated antiferromagnetic order at 0 K.", "The dispersion's lines are in the reciprocal axes of the conventional cell, and run from Γ up to the wave that doubles the primitive cell. A point with * is interpolated, which is least sure for the lowest branches, and can make a real mode imaginary. At ζ = 0 the longitudinal modes have their shift for that direction. A mode with * that lies below the lowest calculated one may be the interpolation's own error. Here the interpolation may well make the lowest modes too soft. Only the lowest and the highest modes are listed, and … stands for the rest.", "The remaining notes are on the crystal's structure and ground state.", "The magnetic order is undecided, since the lowest states are too close to rank with confidence.", "The gap depends on the order: in r²SCAN+U and on the same k-points, another state, with a net moment of 2.5 μB per formula unit, has a gap that is 0.05 eV narrower."]}, "run_times": {"this_property": ["Our DFT code, r²SCAN+U single point, 211 runs (spin-polarised): from 28 s (44 atoms, 32 k-points) to 4.5 min (132 atoms, 15 k-points) on 16 vCPUs, summing to 5.6 h.", "Our DFT code, PBEsol+U single point (44 atoms, 24 k-points, spin-polarised): 63 s on 4 vCPUs (AMD EPYC).", "Our DFT code, PBEsol+U single point (44 atoms, 90 k-points, spin-polarised): 46 s on 16 vCPUs (AMD EPYC).", "Our DFT code, PBEsol+U relaxation (44 atoms, 24 k-points, spin-polarised, 6 steps): 38 s on 16 vCPUs (AMD EPYC).", "Our DFT code, PBEsol+U single point with band energies, 2 runs (44 atoms, 90 k-points, spin-polarised): 51 s (bands at 11 k-points) and 89 s (bands at 59 k-points) on 16 vCPUs (AMD EPYC).", "Our DFT code, PBEsol+U DFPT permittivity and Born charges with their ground state (44 atoms, 24 k-points, spin-polarised): 6.9 min on 16 vCPUs (AMD EPYC).", "phonopy, phonon spectrum and thermal properties from given force constants (44 atoms): 34 s on 4 vCPUs (Intel Xeon).", "phonopy, phonon density of states from given force constants (44 atoms): 4 s on 4 vCPUs (Intel Xeon).", "phonopy, phonon dispersion from given force constants (44 atoms): 3 s on 4 vCPUs (Intel Xeon).", "Together these used 92 vCPU-hours."]}}